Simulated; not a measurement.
{"formula": "ScPtGe", "space_group": "Pnma", "property": "electron–phonon coupling and superconductivity", "method": {"name": "Harmonic phonons and their coupling to the electrons by linear response in PBEsol, with spin–orbit coupling, and then the isotropic Eliashberg equations, with an assumed μ* of 0.13, the conventional value (arXiv:cond-mat/9604124), which we take at the phonons' root mean square energy", "program": "dft", "known_error": "In our tests on 11 heavy superconductors it gave 0.4 to 3.4 times the measured transition temperatures, and typically 0.8 times."}, "notes": ["The mesh of phonons stands for a supercell 11 Å wide. The electrons' smearing of 0.4 eV, with which the phonons were calculated, can hide a weak charge-density wave. For the sums over the Fermi surface, the phonons and their coupling were interpolated onto a much denser mesh.", "With an eighth of the points on the mesh for the Fermi surface, λ comes out within 1%, and the transition within 0.1 K. The full mesh's density of states is within 3% of the converged one. The phonons' own mesh wasn't refined. At q = (0, 0, 0.5), q = (0, 0.5, 0.5), q = (0.5, 0, 0.5) and q = (0.5, 0.5, 0.5) in the reciprocal axes of the cell that is given, where a distortion would double the primitive cell, the phonons are merely interpolated, so an instability there could be missed.", "Our own script gets the gap at 0 K, which is Δ and not 2Δ, from the isotropic transition by Mitrović's fit, the coherence length from that gap, and the penetration depth from λ and the plasma energy, as means over directions for a crystal without defects.", "It's in PBEsol since we don't run r²SCAN's linear response with spin–orbit coupling."], "caution": "Some of these results are doubtful; see the notes after them.", "values": {"electron_phonon_coupling_lambda": 0.44, "lambda_by_the_element_that_moves": {"Sc": 0.11, "Pt": 0.21, "Ge": 0.11}, "three_lowest_branches_share_of_lambda_percent": 22, "most_strongly_coupled_share_of_the_zone_that_gives_half_of_lambda_percent": 44, "superconducting_temperature_K": 0.42, "superconducting_temperature_at_other_mu_star_K": {"0.10": 0.87, "0.16": 0.17}, "superconducting_temperature_anisotropic_K": 0.44, "superconducting_temperature_by_mcmillans_formula_K": 0.5, "superconducting_temperature_by_allen_and_dynes_formula_K": 0.51, "superconducting_gap_meV": 0.064, "london_penetration_depth_nm": 66, "coherence_length_nm": 1100, "sommerfeld_coefficient_with_phonon_enhancement_mJ_per_K2_per_mol_of_formula_units": 3.8, "states_of_both_spins_at_fermi_level_per_eV_per_atom": 0.38, "plasma_energy_eV": 3.6, "root_mean_square_fermi_speed_1e6_m_per_s": 0.47, "coupling_weighted_logarithmic_mean_phonon_energy_meV": 13, "coupling_weighted_root_mean_square_phonon_energy_meV": 16, "lambda_times_mean_square_phonon_energy_meV2": 110, "phonon_energy_below_which_half_of_lambda_lies_meV": 13, "highest_phonon_energy_meV": 34}, "structure": {"cell": {"a": 6.64, "b": 4.219, "c": 7.435}, "sites": [["Sc", "4c", 0.0016, 0.25, 0.2038], ["Pt", "4c", 0.2943, 0.25, 0.9167], ["Ge", "4c", 0.1943, 0.25, 0.5927]], "relaxed_in": "r²SCAN", "starting_structure": "a calculated one from the Materials Project"}, "ground_state": {"method": "r²SCAN", "program": "dft", "energy_above_hull_meV_per_atom": 0, "magnetic_order": "none"}, "notes_on_the_results": {"notes": ["The values aren't for the structure given, but for the one to which it relaxes again in PBEsol without spin–orbit coupling, where its volume is 2.0% smaller.", "The anisotropic transition temperature is from equations that let the gap vary over the Fermi surface, and follow the density of states away from the Fermi level. At a quarter of that temperature, the middle 90% of the states at the Fermi level have gaps of 0.051 to 0.079 meV, a spread of 44% of their mean. With a transition under 1 K, that spread is unsure, and isn't among the values.", "The remaining notes are on the crystal's structure and ground state.", "Learned potentials relaxed some other structures of this formula and put them higher, and DFT didn't calculate them, so one may still be lower."]}, "run_times": {"this_property": ["PBEsol single point, 2 runs (12 atoms): 8 s (54 k-points) and 31 s (432 k-points) on 4 vCPUs (Intel Xeon).", "PBEsol relaxation (12 atoms, 200 k-points, 6 steps): 8 s on 16 vCPUs (AMD EPYC).", "PBEsol+SOC DFPT electron–phonon coupling with its ground state, Boltzmann resistivity and Eliashberg equations (12 atoms, 216 k-points, 8-point q-mesh, 4,096-point fine k- and q-mesh): 5.3 h on 60 vCPUs (Intel Xeon).", "Together these used 320 vCPU-hours."]}}